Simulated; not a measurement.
{"formula": "Ca2InSbO6", "space_group": "P2_1/c", "property": "Mössbauer parameters", "of": {"nucleus": "121Sb"}, "method": {"name": "r²SCAN", "program": "dft", "known_error": "In our tests its isomer shifts missed 16 measured ones by 0.5 mm/s on average, and its quadrupole couplings missed 83 measured ones of various elements, three of them Sb's, by 10% in the median."}, "notes": ["The parameters are for atoms at rest. Velocities are for the γ ray of 37.13 keV. The coupling is eQVzz, for the ground level's tabulated quadrupole moment Q of −543 mb (Stone, IAEA, INDC(NDS)-0833, 2021).", "The isomer shift is against InSb, from the density at the nucleus by a straight line that is fitted to the measured shifts of 16 sites. In our tests that line put InSb itself at +0.47 mm/s, and not at zero. How well it ranks similar crystals hasn't been tested.", "Spin–orbit coupling is left out, which can move the gradients at and beside In and Sb. In our tests it moved some heavy elements' by next to nothing, and Bi's in Bi₂Se₃ by over half.", "Where the asymmetry is near 1, the signs and Vzz's axis say little.", "The remaining notes are on the crystal's structure and ground state.", "The gap in r²SCAN is typically 20 to 30% too narrow, by our tests."], "structure": {"cell": {"a": 5.521, "b": 5.712, "c": 9.638, "beta": 124.82}, "sites": [["Ca", "4e", 0.2336, 0.0548, 0.7485], ["In", "2a", 0, 0, 0], ["Sb", "2d", 0.5, 0, 0.5], ["O", "4e", 0.1559, 0.1899, 0.4479], ["O", "4e", 0.2557, 0.7121, 0.4407], ["O", "4e", 0.3677, 0.0422, 0.2613]], "relaxed_in": "r²SCAN", "starting_structure": "a calculated one from the Open Quantum Materials Database"}, "values": {"sites": {"Sb": {"isomer_shift_mm_per_s": 8.25, "quadrupole_coupling_mm_per_s": 0.62, "Vzz_1e21_V_per_m2": -1.41, "asymmetry": 0.88, "Vzz_axis": "at 48° to its shortest bond (to O)"}}}, "ground_state": {"method": "r²SCAN", "program": "dft", "energy_above_hull_meV_per_atom": 0, "magnetic_order": "none"}, "notes_on_the_results": {"notes": ["By Löwdin's projections, Sb's valence shell holds 0.96 s and 1.79 p electrons, of which the p orbital along the axis of Vzz holds 0.60 electrons, and the two across it 0.59 each on average. These counts move charge from anions to cations, so they compare only between sites with like neighbours, and to about 0.03 electron. In our tests an imbalance of under 0.2 electron followed the gradient poorly. In a few test crystals an s electron was worth about −19 mm/s of shift, and a p electron +1."]}, "run_times": {"this_property": ["r²SCAN single point with electric field gradients (20 atoms, 150 k-points): 10 s on 16 vCPUs (AMD EPYC).", "r²SCAN single point (20 atoms, 150 k-points): 15 s on 16 vCPUs (AMD EPYC).", "Together these used 6.7 vCPU-minutes."]}}